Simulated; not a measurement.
{"material": "amorphous Ta₂O₅", "defect": "Lu in place of Ta", "method": "These results are calculated by density functional theory, in the hybrid HSE06 unless a key names another functional. The film is modelled by 6 periodic cells, with no surface, which were chosen from 8 for a low energy and a wide gap. First the learned potential PET-MAD-S 1.6 quenched them from the melt at about 70 K/ps, with springs to keep hot anions from pairing. r²SCAN then aged each by keeping whichever of over 100 local disturbances lowered it, and r²SCAN+rVV10 relaxed it to zero stress. Plain r²SCAN then relaxed its atoms once more. Each site is a random Ta atom of a cell. The film only relaxes about the defect, and isn't melted or annealed with it, so an impurity that was there during growth may be bonded otherwise. Our plane-wave PAW DFT code relaxed each charge at fixed volume and spin, first in r²SCAN (500 eV) from distorted starts and from the neighbouring charges' structures, and then in HSE06 (450 eV) from the best of those, and at some sites also from the bond that two holes make in the cell with nothing added, at Γ. Spin–orbit coupling and zero-point motion are left out. Charged cells have Kumagai and Oba's correction, and vertical levels that of Gake et al., both in our own code, with the film's dielectric constants from perturbation theory in r²SCAN, at Γ in one to three of its cells. A carrier that is trapped away from the defect gets a point charge of its own, even in a neutral cell. Where such a neutral has one pair and no spin, the defect's point charge is shifted by the dipole of the ions' moves. With a distant carrier the correction is rough, and can be off by more than the error stated below.", "known_error": "In our tests, mostly on vacancies, H and main-group guests in oxides and nitrides, a site's thermodynamic level in HSE06 moved by 0.05 eV in VASP at the same structures (root mean square), by 0.2 in a cell four times as large, and by 0.2 with 60% more starts, which moved a mean of six sites by 0.1. Most hardly moved, and a few by 1 eV or more. Those starts moved HSE06's vertical levels by 0.4 eV, and formation energies in both HSE06 and r²SCAN by 0.2, apart from two sites in Si₃N₄. Where we compared them, HSE06's gaps of such cells lay from about 1.5 eV under measured ones (SiO₂ and AlN) to about 1 over (Nb₂O₅), so whether a level near an edge is in a real film's gap isn't settled.", "check_against_measurements": "In HSE06, eleven vertical levels in amorphous oxides were 0.9 eV from measured absorption, photoemission and detrapping energies (root mean square), which misses our bar of 0.6, though an absorption also has the attraction that these leave out. The error in a change was 1.2 eV, against 2.1 for predicting none. HSE06's thermodynamic levels in two silicate glasses failed against redox potentials in melts: under 80% of pairs were in order, and changes were worse than predicting none. A melt compensates each charge and these cells don't, and the errors follow the defect's charge, by about 1 eV for each unit.", "definitions": "A level is the Fermi level at which two relaxed charges are equal in energy, whatever barrier lies between them. A vertical level keeps the atoms of its first charge, and has no attraction between electron and hole. Each method's edges are its own highest filled and lowest empty levels of the same cell with nothing added. They can be tail states, and they and the film's own traps can lie on the miscoordinated atoms that a fast quench leaves. U is the level at which a charge gains an electron less that at which it loses one. It is given only at sites where every carrier is on or beside the defect, and the spin on the Lu changes in both steps with no bond between anions made or broken, so its mean needn't be the difference of the mean levels. A carrier counts as spread if under about half of it lies in a sphere of 15 atoms' volume. So small a cell can't hold a shallow, hydrogen-like state. A state with no unpaired electron is spin-restricted. Each method has its own state of each charge, which is the lowest that it found before any correction, except that one with a spread carrier has to be 0.7 eV lower to count, and one with a carrier trapped elsewhere 0.5 eV. Charges that weren't tried can be lower, as the film itself can trap further carriers. A bond is any contact within 0.45 Å of the covalent radii's sum that no third atom bridges at over 80°. But two cations, or two anions, that have two N or O neighbours in common count as bonded only if they share a filled orbital near the gap. Formation energies have the Fermi level at the method's own valence edge, and exchange atoms with hcp Lu and bcc Ta. They leave out what the glass itself gained, where undoing the defect shows a gain. If the Lu held all the change, its formal valence would be the charge plus 5.", "charges_tried": ["0", "−1", "−2"], "sites": 6, "levels": [{"charges": "0/−1", "above_valence_edge_in_hse06_ev": null, "below_conduction_edge_in_hse06_ev": null, "above_valence_edge_by_site_in_hse06_ev": [2.62, 2.45, 1.97, 2.19, 2.71, null], "above_valence_edge_where_all_carriers_are_on_or_beside_the_defect_in_hse06_ev": null, "above_valence_edge_in_r2scan_ev": null, "notes_on_hse06": ["At 4 of the 6 sites the spin changes on the atoms beside the Lu, and hardly on the Lu itself.", "At 1 of the 6 sites a carrier lies mainly on the film's atoms beyond the defect's first neighbours at charge 0, in a trap that the film has anyway or that the defect made.", "At 1 of the 6 sites there is no value, as at charge 0 two holes may do better in the bond that they make in the cell with nothing added, which the search didn't settle."]}, {"charges": "−1/−2", "above_valence_edge_in_hse06_ev": {"mean": 1.45, "standard_deviation": 0.46, "sites": 6}, "below_conduction_edge_in_hse06_ev": {"mean": 3.43, "standard_deviation": 0.5, "sites": 6}, "above_valence_edge_by_site_in_hse06_ev": [1.65, 1.07, 1.57, 1.03, 2.23, 1.18], "above_valence_edge_in_r2scan_ev": {"mean": 0.75, "standard_deviation": 0.41, "sites": 6}, "notes_on_hse06": ["At all 6 sites the spin changes on the atoms beside the Lu, and hardly on the Lu itself."]}, {"charges": "0/−2", "above_valence_edge_in_hse06_ev": null, "below_conduction_edge_in_hse06_ev": null, "above_valence_edge_by_site_in_hse06_ev": [2.13, 1.76, 1.77, 1.61, 2.47, null], "above_valence_edge_where_all_carriers_are_on_or_beside_the_defect_in_hse06_ev": null, "above_valence_edge_in_r2scan_ev": null, "notes_on_hse06": ["At 1 of the 6 sites a carrier lies mainly on the film's atoms beyond the defect's first neighbours at charge 0, in a trap that the film has anyway or that the defect made.", "At 1 of the 6 sites there is no value, as at charge 0 two holes may do better in the bond that they make in the cell with nothing added, which the search didn't settle."]}], "vertical_levels": [{"from_charge": "−1", "to_charge": "0", "above_valence_edge_in_hse06_ev": {"mean": -0.01, "standard_deviation": 0.03, "sites": 2}, "below_conduction_edge_in_hse06_ev": {"mean": 4.87, "standard_deviation": 0.06, "sites": 2}, "above_valence_edge_by_site_in_hse06_ev": [null, 0.01, null, null, -0.03, null], "notes_on_hse06": ["At 4 of the 6 sites there is no value, as a carrier lay away from the defect, the orbital nearest the gap wasn't the defect's, the changed state wasn't found on it, a calculation failed, or a relaxed state is in doubt. Any mean leaves such sites out.", "At 1 of the 6 sites it lies within the valence band."]}, {"from_charge": "−1", "to_charge": "−2", "above_valence_edge_in_hse06_ev": {"mean": 3.53, "standard_deviation": 0.47, "sites": 6}, "below_conduction_edge_in_hse06_ev": {"mean": 1.35, "standard_deviation": 0.52, "sites": 6}, "above_valence_edge_by_site_in_hse06_ev": [3.68, 3.74, 3.35, 2.77, 4.17, 3.48]}, {"from_charge": "−2", "to_charge": "−1", "above_valence_edge_in_hse06_ev": {"mean": 0.28, "standard_deviation": 0.28, "sites": 3}, "below_conduction_edge_in_hse06_ev": {"mean": 4.57, "standard_deviation": 0.25, "sites": 3}, "above_valence_edge_by_site_in_hse06_ev": [0.07, null, 0.15, null, 0.6, null], "notes_on_hse06": ["At 3 of the 6 sites there is no value, as a carrier lay away from the defect, the orbital nearest the gap wasn't the defect's, the changed state wasn't found on it, or a calculation failed. Any mean leaves such sites out."]}], "states_in_hse06": [{"charge": "0", "sites_by_where_its_carriers_lie": null, "sites_where_it_is_the_lowest_of_the_charges_tried_somewhere_in_the_gap": 5, "sites_where_the_lowest_charge_is_unknown_as_one_has_no_energy": 1, "sites_by_unpaired_electrons": null, "sites_with_a_new_bond_between_anions": null, "bonds_of_the_added_Lu": null, "formation_energy_in_r2scan_ev": null}, {"charge": "−1", "sites_by_where_its_carriers_lie": {"on or beside the defect": 6}, "sites_where_it_is_the_lowest_of_the_charges_tried_somewhere_in_the_gap": 0, "sites_where_the_lowest_charge_is_unknown_as_one_has_no_energy": 1, "sites_by_unpaired_electrons": {"1": 6}, "sites_by_element_with_most_spin": {"O": 6}, "spin_on_the_added_Lu_where_the_state_has_unpaired_electrons": {"mean": 0.0, "standard_deviation": 0.0, "sites": 6}, "bonds_of_the_added_Lu": {"O": {"mean_number": 5.8, "mean_length_angstrom": 2.22}}, "formation_energy_in_r2scan_ev": {"mean": 3.63, "standard_deviation": 0.57, "sites": 6}}, {"charge": "−2", "sites_where_it_is_the_lowest_of_the_charges_tried_somewhere_in_the_gap": 5, "sites_where_the_lowest_charge_is_unknown_as_one_has_no_energy": 1, "sites_by_unpaired_electrons": {"0": 6}, "bonds_of_the_added_Lu": {"O": {"mean_number": 5.7, "mean_length_angstrom": 2.18}}, "formation_energy_in_r2scan_ev": {"mean": 4.37, "standard_deviation": 0.65, "sites": 6}}], "film": {"cells": 6, "atoms_in_a_cell": {"O": 75, "Ta": 30}, "atoms_of_all_its_cells_by_number_of_bonds_in_r2scan": {"O": {"2": 305, "3": 144, "4": 1}, "Ta": {"4": 2, "5": 50, "6": 109, "7": 18, "8": 1}}, "density_in_r2scan_rvv10_g_per_cm3": 7.66, "static_dielectric_constant_in_r2scan": 22.49, "electronic_dielectric_constant_in_r2scan": 4.44, "gap_in_hse06_ev": 4.88, "gap_in_r2scan_ev": 3.78, "cells_found_to_trap_one_hole_stably_with_nothing_added_in_hse06": "6 of 6", "level_of_that_hole_above_valence_edge_in_hse06_ev": {"mean": 1.01, "standard_deviation": 0.08, "sites": 6}, "cells_found_to_trap_one_electron_stably_with_nothing_added_in_hse06": "6 of 6", "level_of_that_electron_above_valence_edge_in_hse06_ev": {"mean": 4.6, "standard_deviation": 0.14, "sites": 6}}, "run_times": ["a batch of r²SCAN relaxations in our DFT code, 86 runs (105 atoms): 13 to 729 s each on 16 vCPUs (AMD EPYC).", "a batch of HSE06 relaxations in our DFT code, 44 runs (105 atoms): 47 to 1,346 s each on 16 vCPUs (AMD EPYC).", "a batch of HSE06 single points in our DFT code, 6 runs (105 atoms): 39 to 259 s each on 16 vCPUs (AMD EPYC).", "a further HSE06 relaxation in our DFT code, 4 runs (105 atoms): 48 to 229 s each on 16 vCPUs (Intel Xeon).", "a further r²SCAN relaxation in our DFT code, 3 runs (105 atoms): 23 to 54 s each on 16 vCPUs (Intel Xeon).", "a further r²SCAN relaxation in our DFT code: 82 s on 8 vCPUs (Intel Xeon).", "a further HSE06 relaxation in our DFT code: 239 s on 8 vCPUs (Intel Xeon)."]}